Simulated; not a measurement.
{"formula": "Sc4Se5S", "space_group": "C2/m", "property": "Seebeck coefficient against doping and temperature", "of": {"carriers": "holes"}, "method": {"name": "Boltzmann equation at a constant relaxation time, on r²SCAN's bands with spin–orbit coupling", "program": "The DFT code and BoltzTraP2 26.3.1", "known_error": "In our tests on six undoped semimetals at 300 K, it had the wrong sign in four, and missed the measured coefficients by 9 to 177 μV/K. In later tests with the DFT code on ScAs and WSi₂, whose bands overlap by over 1 eV, it had the right signs, and missed their small coefficients by up to 7 μV/K. In our tests on 18 doped crystals with gaps under 1 eV in r²SCAN, it missed 76 measured coefficients by 24 μV/K in the median, and nine in ten by under 100. Our checks add no k-points between the lines that a note describes, so a value can occasionally be off by several times what they show, above all where many bands cross near an edge, as in a supercell."}, "notes": ["Each mass is that of one parabolic band with as many holes and the same conductivity or Seebeck coefficient. Those are of the holes alone, and count the undoped crystal's own among them.", "The values without an axis are for grains of all orientations side by side. In so low a symmetry the axes are the conductivity's principal ones, which are found anew at each doping and temperature.", "While one sign of carrier conducts, the coefficient depends on how the relaxation time changes with energy, and not on its length. The second set of values has scattering in proportion to the density of states, which in doped crystals missed measurements by more, nearly always falling short, and sometimes had the wrong sign. Among undoped semimetals it had the measured sign in CoSi, NbP, NbAs, TaAs and ScAs, but on r²SCAN's bands not in Fe₂VAl.", "Doping only moves the Fermi level in the static crystal's bands, which is crude at 10²¹ per cm³. Phonon drag and polarons are left out, and whether the crystal can be so doped or so heated isn't calculated."], "caution": "Some of these results are doubtful; see the notes after them.", "structure": {"cell": {"a": 16.613, "b": 3.817, "c": 7.738, "beta": 104.06}, "sites": [["Sc", "4i", 0.1722, 0, 0.601], ["Sc", "4i", 0.4968, 0, 0.2436], ["Se", "2a", 0, 0, 0], ["Se", "4i", 0.3368, 0, 0.6539], ["Se", "4i", 0.3376, 0, 0.171], ["S", "2c", 0, 0, 0.5]], "relaxed_in": "r²SCAN", "starting_structure": "a calculated one from the Alexandria database"}, "values": {"net_doping_per_cm3": [1e+18, 1e+19, 1e+20, 1e+21], "seebeck_coefficient_microvolt_per_K": {"300 K": [-30, -21, 63, 39], "600 K": [-25, -19, 37, 71], "900 K": [-26, -23, 12, 90]}, "seebeck_coefficient_with_scattering_by_density_of_states_microvolt_per_K": {"300 K": [-47, -39, 14, 10], "600 K": [-79, -77, -52, 14], "900 K": [-92, -92, -84, 0]}, "seebeck_coefficient_by_axis_microvolt_per_K": {"best conducting": {"300 K": [-63, -56, 98, 29], "600 K": [-54, -49, 12, 99], "900 K": [-43, -39, -2, 119]}, "second": {"300 K": [-74, -66, 45, 58], "600 K": [-75, -71, -5, 53], "900 K": [-81, -79, -52, 70]}, "third": {"300 K": [150, 144, 40, 20], "600 K": [197, 192, 137, 45], "900 K": [211, 207, 174, 56]}}, "conductivity_over_relaxation_time_1e18_per_ohm_m_s": {"300 K": [4.3, 4.2, 5.0, 24], "600 K": [7.3, 7.2, 7.3, 23], "900 K": [11, 11, 10, 22]}, "conductivity_over_relaxation_time_by_axis_1e18_per_ohm_m_s": {"best conducting": {"300 K": [5.4, 5.2, 5.4, 29], "600 K": [9.6, 9.4, 8.7, 30], "900 K": [15, 15, 14, 30]}, "second": {"300 K": [5.2, 4.9, 5.1, 29], "600 K": [9.0, 8.8, 7.9, 26], "900 K": [13, 13, 12, 22]}, "third": {"300 K": [2.2, 2.5, 4.4, 13], "600 K": [3.3, 3.5, 5.4, 13], "900 K": [4.1, 4.3, 5.7, 13]}}, "undoped_seebeck_coefficient_microvolt_per_K": {"300 K": -31, "600 K": -25, "900 K": -27}, "undoped_seebeck_coefficient_with_scattering_by_density_of_states_microvolt_per_K": {"300 K": -47, "600 K": -79, "900 K": -92}, "undoped_seebeck_coefficient_by_axis_microvolt_per_K": {"best conducting": {"300 K": -64, "600 K": -54, "900 K": -43}, "second": {"300 K": -74, "600 K": -76, "900 K": -81}, "third": {"300 K": 151, "600 K": 198, "900 K": 211}}, "undoped_conductivity_over_relaxation_time_1e18_per_ohm_m_s": {"300 K": 4.3, "600 K": 7.3, "900 K": 11}, "undoped_conductivity_over_relaxation_time_by_axis_1e18_per_ohm_m_s": {"best conducting": {"300 K": 5.4, "600 K": 9.6, "900 K": 15}, "second": {"300 K": 5.2, "600 K": 9.1, "900 K": 13}, "third": {"300 K": 2.2, "600 K": 3.3, "900 K": 4.1}}, "undoped_carriers_of_each_sign_per_cm3": {"300 K": 4.1e+19, "600 K": 7.9e+19, "900 K": 1.3e+20}, "fermi_level_below_the_valence_band_top_eV": {"300 K": [0.06, 0.06, 0.11, 0.29], "600 K": [0.05, 0.05, 0.09, 0.28], "900 K": [0.03, 0.03, 0.06, 0.26]}, "conductivity_mass_in_electron_masses": {"300 K": [0.63, 0.64, 0.69, 1.2], "600 K": [0.79, 0.79, 0.84, 1.2], "900 K": [0.98, 0.98, 1.0, 1.3]}, "seebeck_mass_in_electron_masses": {"300 K": [0.78, 0.79, 0.89, 1.3], "600 K": [0.97, 0.98, 1.0, 1.3], "900 K": [1.1, 1.1, 1.1, 1.2]}, "highest_power_factor_over_relaxation_time_1e10_W_per_m_K2_s": {"300 K": 4.6, "600 K": 12, "900 K": 18}, "doping_at_that_power_factor_per_cm3": {"300 K": 4e+20, "600 K": 7e+20, "900 K": 1e+21}, "seebeck_coefficient_at_that_power_factor_microvolt_per_K": {"300 K": 60, "600 K": 84, "900 K": 90}, "overlap_of_these_bands_eV": 0.07}, "ground_state": {"method": "r²SCAN", "program": "dft", "energy_above_hull_meV_per_atom": 91, "magnetic_order": "none"}, "notes_on_the_results": {"notes": ["The undoped crystal's own electrons and holes change the coefficient by 10 μV/K or more up to 10²⁰ per cm³ at 300 K, up to 10²⁰ at 600 K and up to 10²¹ at 900 K, and the second set's often at heavier doping and lower temperature too. Those values, of which some even have their sign reversed, hang on the overlap, and on giving electrons and holes the same relaxation time. r²SCAN can close a real gap. HSE06 gives these bands a gap of 0.40 eV.", "The bands have an overlap of 0.07 eV, against an overlap of 0.06 eV without spin–orbit coupling. A narrow gap or an overlap can change much with the method, and these results with it.", "Within 0.3 eV of their top, the valence bands have maxima at the zone-boundary point k = (1, 0, −0.5) (one valley), at Γ (one valley, 0.07 eV lower) and at Γ (one valley, 0.22 eV lower). Here k is in the reciprocal axes of the conventional cell. Valleys with a barrier of under 15 meV between them count as one. Where two bands cross, the interpolation can make the crossing look like a valley.", "The sums count the calculated bands' states within 1.2 eV of the band edges, with BoltzTraP2's limit on the Fermi function's argument (fd._FD_XMAX) set to 60. For the second set, our script finds the mean squared velocity at each energy in bins of 0.005 meV, on up to eight randomly shifted k-meshes.", "BoltzTraP2 interpolated the bands from 666 k-points that symmetry leaves distinct, and misses further points near the edges by about 1 meV. The crystal's lattice planes lie up to 8.1 Å apart, so each k-point near a band edge was put on a line of 16 across the zone, at right angles to those planes. As a check, the sums were repeated with lines of half as many, and with a Fourier series that is smoother from one line to the next, and on a coarser mesh of the interpolated bands, each time with other random shifts. That changes the given tables of Seebeck coefficients and conductivities by 1% or less, with a coefficient's size taken as at least 86 μV/K and at most 500.", "If the real crystal has a gap, even HSE06 may leave it too narrow or closed, since the structure was relaxed without one, which can move the bonds that set it.", "The undoped values hang on the overlap, and the coefficient above all on the assumption that electrons and holes have the same relaxation time.", "The highest power factor is sought among the dopings of 10¹⁷ to 10²¹ per cm³ that give the coefficient the carriers' own sign, and leave the Fermi level within 0.5 eV of the overlap. At 900 K it is still rising at one of those limits. At 300, 600 and 900 K its coefficient is under 100 μV/K in size, so the carriers' own conduction of heat would leave a poor thermoelectric.", "The remaining notes are on the crystal's structure and ground state.", "The ground state's bands, in r²SCAN, touch or overlap only slightly, and that functional can close a real gap."]}, "run_times": {"this_property": ["r²SCAN+SOC single point with band energies, 3 runs (10 atoms, 240 k-points): from 37 s (bands at 50 k-points) to 70 s (bands at 215 k-points) on 16 vCPUs (AMD EPYC), summing to 2.5 min.", "r²SCAN+SOC single point with band energies, 2 runs (10 atoms, 240 k-points, bands at 152 k-points): 56 s to 4.0 min each on 16 vCPUs (Intel Xeon).", "BoltzTraP2, band interpolation and Boltzmann transport, 4 runs (10 atoms, 7 bands): from 11 s to 24 s (both of those: 666 irreducible k-points) on 4 vCPUs (AMD EPYC), summing to 59 s.", "BoltzTraP2, band interpolation and search for valleys (10 atoms, 7 bands, 368 irreducible k-points): 4 s on 4 vCPUs (Intel Xeon).", "Together these used 2.1 vCPU-hours."]}}